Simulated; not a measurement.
{"subject": "A step of wet etching: the Ti–N bond of Ti(OH)₃–NHTi(OH)₃, attacked in water by HCl, with 3 further water molecules", "context": "The cluster is a free molecule that stands for one site of the oxidised surface of a nitride of Ti, with no lattice to hold it. A metal starts with at most four neighbours here, fewer than it has in many solids, and so may react far more easily than its film. Its levels include its uptake of water, which is taken to be fast, so they aren't like for like with a nonmetal's. It can take up only the case's own few waters, which it shares with any second metal, so it may still have too few. The etchant is met in hydrochloric acid and the SC-2 clean. Clusters and etchants are crossed systematically, so this needn't be a workable etch, and one step's rate isn't a film's etch rate.", "cluster_smiles": "[OH][Ti]([OH])([OH])[NH:2][Ti:1]([OH])([OH])[OH]", "etchant_smiles": "[ClH:3]", "numbered_atoms": "1 is the centre, 2 leaves it, and 3 or an atom like it attacks. Protons on N, O, S and halogens are free to move, so the names are of the starting forms.", "total_charge": 0, "method": {"search": "A learned potential (OrbMol-v2), with a correction for the solvent that we fitted to DFT, searched at random for the complexes, intermediates and saddles, with protons passing directly or by way of the other molecules. It kept only paths on which the named etchant breaks the named bond, though a water may bind the centre too, and which leave the cluster's other bonds whole. So an attack by another of the molecules, on another bond or on a capping group may be faster. It also left out structures with a further bridge to a metal, which can be much lower. Most of that search ran on a quicker network that we taught to copy the potential, which then refined the lowest. A second search tried more of the waters on each metal, and other ways of sharing them and their protons, at the minima and saddles of the likelier paths, and a third did so again at those that then seemed to decide the barrier. DFT converged those that seemed clearly lower, and ωB97M-V chose among them. B3LYP-D4 binds each of a metal's ligands about 10 kJ/mol more weakly than ωB97M-V. That, and its liking for H₃O⁺, were then allowed for in choosing those forms, the paths and the side wells. All structures are closed shells, so no path by way of radicals, or of the solid's own electrons and holes, was searched.", "structures_and_vibrations": "B3LYP-D4 in PySCF, in a C-PCM continuum of water with SMD's radii (but at least 2 Å for metals), then converged the lowest candidates, followed each saddle downhill to both its ends by relaxations in short steps, and gave the vibrations, by differences of its forces. Its basis is def2-SVP on H to F, and def2-TZVP on heavier atoms without the main groups' f functions, with diffuse functions on N, chalcogens and halogens. Every structure, vibration and energy here is from DFT or beyond. ", "energies": "Final energies are single points by PySCF, in the def2-TZVPD basis with density fitting, in SMD's continuum of water at 25 °C, with SMD18's radii for Br and I and at least 2 Å for each metal. Elements past Kr have def2's scalar-relativistic core potentials, and there is no other relativity, no spin–orbit coupling and no counterpoise correction. The second continuum is C-PCM, with 1.2 times the van der Waals radii (1.32 Å for H, and at least 2.4 Å for metals) and no surface tensions. The values in a vacuum are on the same structures. There most ions with two or more negative charges don't bind their last electrons, which only the basis holds in. CCSD(T) is a composite estimate of its basis limit in a vacuum, with ωB97M-V's solvation energy added: Hartree–Fock in quadruple zeta, MP2's correlation extrapolated from triple and quadruple zeta (both by PySCF), and Psi4's DLPNO-CCSD(T) less its local MP2 in triple zeta, with its normal cut-offs, but for a tight one on pairs and looser ones on triples. The bases are jun-cc-pV(n+d)Z for H, B to F and Al to Cl, cc-pwCVnZ for the d block, and aug-cc-pwCVnZ less its highest diffuse shell for the heavier p block, with core potentials from Cu on. The d block's outer cores and the heavier p block's d shells are correlated, and other cores are frozen. On 14 small reactions of ours, the local approximation was 0.014 eV (0.6% of their mean size) from canonical CCSD(T) on average, and at most 0.04 eV (3%), and bound every complex a little too weakly.", "charges_and_bond_orders": "Charges, Wiberg's bond orders (both in intrinsic atomic orbitals) and frontier levels are ωB97M-V's in SMD. Atoms are numbered by their lines in that point's own structure, and angles are in degrees.", "free_energies": "A free energy adds to each method's energy the zero-point and thermal terms of a rigid rotor and harmonic oscillator, with Grimme's free-rotor entropy for soft modes, at 1 mol/L. Each state is the lowest arrangement that was found for it, with no symmetry number or entropy of conformers, so values are for one bond. Changes of conformer and of hydrogen bonds, the moves of protons away from an intermediate's centre or within the reactants' and products' complexes, and a metal's uptake of water are all taken to be fast.", "barriers_and_rates": "The barrier is the largest rise in free energy along the path, from the separate reactants, their complex, or any intermediate that is reached before that rise's top. B3LYP-D4, with estimated thermal terms, judges which minima off the path are so reached. But where such a minimum seemed deep enough to raise the barrier, and its way in lay within about 30 kJ/mol of that top, ωB97M-V at 25 °C settles it for all methods. Every method's barrier is along the path that is lowest by ωB97M-V, which needn't be its own lowest. Rates are Eyring's, with no tunnelling or recrossing. The continuum is that of pure water at 25 °C at every temperature, which is a rough stand-in for a hot or concentrated bath, and its own entropy is counted in the energy. Bringing molecules together costs a gas's entropy here, so a barrier from the separate reactants probably grows too fast with temperature, by roughly 15 kJ/mol in 100 K, and these rates give no reliable activation energy."}, "known_errors": "These calculations missed their check against measurements, in every method. On 31 measured rates of molecules in water, ωB97M-V's barriers are 13 kJ/mol (17%) off on average, which is over a hundredfold in rate. It orders 49 of 53 clearly different pairs of molecules' rates rightly, but its differences are about as far off as the measured ones are large. Against 19 etch rates of Si, Ge and their compounds, each taken as one site's barrier, it's 27 kJ/mol (30%) off, and orders only 16 of 21 clear pairs rightly, so it doesn't predict selectivities. Its 22 activation energies are 30 kJ/mol (51%) too low on average. No molecule tested an oxidation, fluoride's attack on Si, or any bond of Si or Ge but Si–O, and nothing tested HfO₂, ZrO₂, a low-k film or any III–V compound but AlN. For metals, ωB97M-V's barriers are 15 kJ/mol (29%) too low on average for eight exchanges on dissolved Al and Ga. Against nine etch rates of metals' oxides they are 44 (54%) too low, and order only 8 of 14 clear pairs rightly. In our own tests, three new searches in place of the one, with an earlier and less thorough way of following them up, moved 102 barriers by 4 kJ/mol (6%) on average, 13 of them by over 10, and by at most 26. Converging and vibrating the structures again in a triple-zeta basis on every atom moved 21 smaller cases' barriers by 1.2 kJ/mol (1.4%) on average, and by at most 4. The forces leave out the grid's response. Adding it, on a finer grid, moved 34 structures' free energies by 0.3 kJ/mol on average (0.4% of a typical barrier), and by at most 3.", "separate_reactants": {"about": "The zero of every level is the cluster alone at 1 mol/L, and the etchant together with its waters at 1 mol/L, each in the continuum. That leaves out the coming together of Cl⁻ and H₃O⁺ from a dilute bath, whose free energy is +22 kJ/mol by ωB97M-V at 1 mol/L, from three waters round each. The cluster's form has NH₂(Ti)(Ti) and O(Ti) in place of the named form's NH(Ti)(Ti) and OH(Ti), since none was found that is clearly lower by ωB97M-V. Its metal has taken up no more water there, so the other levels include any that it then binds.", "cluster": {"centre": "Ti6", "centre's_charge": 1.41, "centre's_neighbours": [{"atoms": "Ti6–N5", "group": "NH₂(Ti), which leaves", "length_ang": 2.113, "bond_order": 0.47, "charge": -0.95, "hydrogen_bonds_accepted": 0}, {"atoms": "Ti6–O7", "group": "OH", "length_ang": 1.856, "bond_order": 0.87, "charge": -0.85, "hydrogen_bonds_accepted": 0, "angle_from_the_leaving_atom": 108}, {"atoms": "Ti6–O8", "group": "O", "length_ang": 1.656, "bond_order": 1.83, "charge": -0.77, "hydrogen_bonds_accepted": 0, "angle_from_the_leaving_atom": 107}, {"atoms": "Ti6–O9", "group": "OH", "length_ang": 1.886, "bond_order": 0.77, "charge": -0.84, "hydrogen_bonds_accepted": 1, "angle_from_the_leaving_atom": 105}], "highest_filled_eV": -11.114, "lowest_empty_eV": 0.473}, "etchant_with_its_waters": {"molecules": "Cl⁻ + H₃O⁺ + 2 H₂O", "highest_filled_eV": -9.665}}, "mechanism": "binding first: the metal takes a new group, beside its waters or in place of one, and the bond breaks afterwards", "lowest_path_found": [{"point": "the reactants' complex", "molecules": "Ti₂H₁₄NO₉⁺ + Cl⁻", "free_energy_at_25_C_kJ_per_mol": {"ωB97M-V": -67.3, "PBE0-D3(BJ)": -47.8, "r²SCAN-D4": -58.1, "LC-ωPBE-D3(BJ)": -59.6, "ωB97M-V in C-PCM": -81.6}, "energy_without_thermal_terms_by_ωB97M-V_kJ_per_mol": -142.1, "centre": "Ti6", "centre's_charge": 1.39, "centre's_neighbours": [{"atoms": "Ti6–N5", "group": "NH₂(Ti), which leaves", "length_ang": 2.153, "bond_order": 0.46, "charge": -0.93, "hydrogen_bonds_accepted": 0}, {"atoms": "Ti6–O7", "group": "OH₂", "length_ang": 2.161, "bond_order": 0.32, "charge": -0.71, "hydrogen_bonds_accepted": 0, "angle_from_the_leaving_atom": 86}, {"atoms": "Ti6–O9", "group": "O", "length_ang": 1.641, "bond_order": 1.97, "charge": -0.66, "hydrogen_bonds_accepted": 0, "angle_from_the_leaving_atom": 102}, {"atoms": "Ti6–O11", "group": "OH₂", "length_ang": 2.547, "bond_order": 0.13, "charge": -0.78, "hydrogen_bonds_accepted": 0, "angle_from_the_leaving_atom": 89}, {"atoms": "Ti6–O12", "group": "OH₂", "length_ang": 2.168, "bond_order": 0.31, "charge": -0.69, "hydrogen_bonds_accepted": 0, "angle_from_the_leaving_atom": 160}, {"atoms": "Ti6–O13", "group": "OH", "length_ang": 1.905, "bond_order": 0.75, "charge": -0.82, "hydrogen_bonds_accepted": 1, "angle_from_the_leaving_atom": 90}]}, {"point": "saddle 1", "what": "Between the two ends of its descents, Ti6–Cl10 forms.", "unstable_mode_per_cm": "133i", "that_mode_mostly_changes": ["Ti6–Cl10"], "free_energy_at_25_C_kJ_per_mol": {"ωB97M-V": -45.1, "PBE0-D3(BJ)": -29.1, "r²SCAN-D4": -42.6, "LC-ωPBE-D3(BJ)": -33.1, "ωB97M-V in C-PCM": -67.4}, "energy_without_thermal_terms_by_ωB97M-V_kJ_per_mol": -111.4, "centre": "Ti6", "centre's_charge": 1.46, "centre's_neighbours": [{"atoms": "Ti6–N5", "group": "NH₂(Ti), which leaves", "length_ang": 2.146, "bond_order": 0.49, "charge": -0.91, "hydrogen_bonds_accepted": 0}, {"atoms": "Ti6–O7", "group": "OH", "length_ang": 1.838, "bond_order": 0.98, "charge": -0.78, "hydrogen_bonds_accepted": 0, "angle_from_the_leaving_atom": 94}, {"atoms": "Ti6–O8", "group": "OH", "length_ang": 1.794, "bond_order": 1.11, "charge": -0.72, "hydrogen_bonds_accepted": 0, "angle_from_the_leaving_atom": 94}, {"atoms": "Ti6–O9", "group": "OH", "length_ang": 1.898, "bond_order": 0.77, "charge": -0.81, "hydrogen_bonds_accepted": 1, "angle_from_the_leaving_atom": 88}, {"atoms": "Ti6–Cl10", "group": "Cl", "length_ang": 2.983, "bond_order": 0.19, "charge": -0.76, "hydrogen_bonds_accepted": 1, "angle_from_the_leaving_atom": 83}, {"atoms": "Ti6–O11", "group": "OH₂", "length_ang": 2.154, "bond_order": 0.33, "charge": -0.71, "hydrogen_bonds_accepted": 0, "angle_from_the_leaving_atom": 169}]}, {"point": "intermediate 1", "what": "an intermediate with the bond whole, and a new group other than water on the metal", "molecules": "Ti₂H₁₂NO₈Cl + H₂O", "free_energy_at_25_C_kJ_per_mol": {"ωB97M-V": -64.4, "PBE0-D3(BJ)": -42.0, "r²SCAN-D4": -55.7, "LC-ωPBE-D3(BJ)": -56.4, "ωB97M-V in C-PCM": -84.3}, "energy_without_thermal_terms_by_ωB97M-V_kJ_per_mol": -138.4, "centre": "Ti6", "centre's_charge": 1.3, "centre's_neighbours": [{"atoms": "Ti6–N5", "group": "NH₂(Ti), which leaves", "length_ang": 2.159, "bond_order": 0.44, "charge": -0.92, "hydrogen_bonds_accepted": 0}, {"atoms": "Ti6–O1", "group": "OH₂", "length_ang": 2.172, "bond_order": 0.3, "charge": -0.74, "hydrogen_bonds_accepted": 0, "angle_from_the_leaving_atom": 83}, {"atoms": "Ti6–O7", "group": "OH", "length_ang": 1.911, "bond_order": 0.74, "charge": -0.82, "hydrogen_bonds_accepted": 1, "angle_from_the_leaving_atom": 90}, {"atoms": "Ti6–O8", "group": "O", "length_ang": 1.647, "bond_order": 1.92, "charge": -0.69, "hydrogen_bonds_accepted": 0, "angle_from_the_leaving_atom": 103}, {"atoms": "Ti6–Cl10", "group": "Cl", "length_ang": 2.423, "bond_order": 0.58, "charge": -0.61, "hydrogen_bonds_accepted": 0, "angle_from_the_leaving_atom": 149}]}, {"point": "held point 1", "what": "No lower saddle was found for this part, in which Ti6–N5 breaks. In its place this is the structure relaxed with N5–Ti6 held apart, from which DFT falls to the bonded side when it's let go.", "force_left_on_that_bond_eV_per_ang": 0.08, "free_energy_at_25_C_kJ_per_mol": {"ωB97M-V": -42.3, "PBE0-D3(BJ)": -28.2, "r²SCAN-D4": -35.6, "LC-ωPBE-D3(BJ)": -36.3, "ωB97M-V in C-PCM": -59.3}, "energy_without_thermal_terms_by_ωB97M-V_kJ_per_mol": -106.2, "centre": "Ti6", "centre's_charge": 1.32, "centre's_neighbours": [{"atoms": "Ti6–N5", "group": "NH₂(Ti), which leaves", "length_ang": 3.687, "bond_order": 0, "charge": -0.9, "hydrogen_bonds_accepted": 0}, {"atoms": "Ti6–O1", "group": "OH₂", "length_ang": 2.098, "bond_order": 0.36, "charge": -0.72, "hydrogen_bonds_accepted": 0, "angle_from_the_leaving_atom": 85}, {"atoms": "Ti6–O8", "group": "O", "length_ang": 1.64, "bond_order": 1.94, "charge": -0.67, "hydrogen_bonds_accepted": 0, "angle_from_the_leaving_atom": 174}, {"atoms": "Ti6–O9", "group": "OH", "length_ang": 1.888, "bond_order": 0.78, "charge": -0.8, "hydrogen_bonds_accepted": 1, "angle_from_the_leaving_atom": 75}, {"atoms": "Ti6–Cl10", "group": "Cl", "length_ang": 2.39, "bond_order": 0.62, "charge": -0.58, "hydrogen_bonds_accepted": 0, "angle_from_the_leaving_atom": 72}, {"atoms": "Ti6–O13", "group": "OH₂", "length_ang": 2.122, "bond_order": 0.34, "charge": -0.73, "hydrogen_bonds_accepted": 0, "angle_from_the_leaving_atom": 69}]}, {"point": "the products' complex", "molecules": "TiH₁₀NO₅⁺ + TiH₄O₄Cl⁻", "free_energy_at_25_C_kJ_per_mol": {"ωB97M-V": -117.8, "PBE0-D3(BJ)": -95.0, "r²SCAN-D4": -109.0, "LC-ωPBE-D3(BJ)": -113.8, "ωB97M-V in C-PCM": -136.4}, "energy_without_thermal_terms_by_ωB97M-V_kJ_per_mol": -184.0, "centre": "Ti6", "centre's_charge": 1.36, "centre's_neighbours": [{"atoms": "Ti6–N5", "group": "NH₃(Ti), which leaves", "length_ang": 5.994, "bond_order": 0, "charge": -0.78, "hydrogen_bonds_accepted": 0}, {"atoms": "Ti6–O7", "group": "OH", "length_ang": 1.916, "bond_order": 0.69, "charge": -0.81, "hydrogen_bonds_accepted": 1}, {"atoms": "Ti6–O8", "group": "OH₂", "length_ang": 2.175, "bond_order": 0.29, "charge": -0.71, "hydrogen_bonds_accepted": 0}, {"atoms": "Ti6–O9", "group": "O", "length_ang": 1.669, "bond_order": 1.72, "charge": -0.73, "hydrogen_bonds_accepted": 1}, {"atoms": "Ti6–Cl10", "group": "Cl", "length_ang": 2.416, "bond_order": 0.59, "charge": -0.6, "hydrogen_bonds_accepted": 0}, {"atoms": "Ti6–O11", "group": "OH", "length_ang": 1.911, "bond_order": 0.7, "charge": -0.85, "hydrogen_bonds_accepted": 1}]}], "barrier": {"at_25_C_kJ_per_mol": {"ωB97M-V": 25.0, "PBE0-D3(BJ)": 19.6, "r²SCAN-D4": 22.5, "LC-ωPBE-D3(BJ)": 26.6, "ωB97M-V in C-PCM": 25.1}, "range_over_the_methods_kJ_per_mol": 7.0, "that_range_as_percent_of_ωB97M-V's_barrier": 28, "by_ωB97M-V_it_runs": "from the reactants' complex to held point 1", "its_parts_by_ωB97M-V_kJ_per_mol": {"energy_in_a_vacuum": 40.9, "the_continuum": -5.0, "zero_point_energy": -9.8, "thermal_enthalpy": 1.0, "minus_T_times_entropy": -2.1}, "the_same_rise_by_the_structures'_B3LYP-D4_kJ_per_mol": 15.7}, "rates": [{"celsius": 25, "barrier_by_ωB97M-V_kJ_per_mol": 25.0, "log10_of_the_rate_per_second_with_1_mol_per_L_of_etchant_with_its_parts_together": {"ωB97M-V": 8.4, "PBE0-D3(BJ)": 9.4, "r²SCAN-D4": 8.8, "LC-ωPBE-D3(BJ)": 8.1, "ωB97M-V in C-PCM": 8.4}}, {"celsius": 80, "barrier_by_ωB97M-V_kJ_per_mol": 24.8, "log10_of_the_rate_per_second_with_1_mol_per_L_of_etchant_with_its_parts_together": {"ωB97M-V": 9.2, "PBE0-D3(BJ)": 10.0, "r²SCAN-D4": 9.6, "LC-ωPBE-D3(BJ)": 8.9, "ωB97M-V in C-PCM": 9.2}}], "net_reaction": {"about": "That bond's reaction with the neutral reagent, between separate molecules in the continuum with no explicit water, each at 1 mol/L but for water, which is pure. The form of [OH][Ti]([OH])([OH])[NH][Ti]([OH])([OH])[OH] that is used has NH₂(Ti)(Ti) and O(Ti) in place of the named form's NH(Ti)(Ti) and OH(Ti), since none was found that is clearly lower by ωB97M-V. The form of [NH2][Ti]([OH])([OH])[OH] that is used has NH₃(Ti) and O(Ti) in place of the named form's NH₂(Ti) and OH(Ti), since none was found that is clearly lower by ωB97M-V. Against eight measured equilibria, ωB97M-V's net reactions are 28 kJ/mol (109%) too favourable for the four in which HF replaces a borate's OH, and 6 (47%) off on average for the rest.", "smiles": "Cl + [OH][Ti]([OH])([OH])[NH][Ti]([OH])([OH])[OH] >> [NH2][Ti]([OH])([OH])[OH] + [OH][Ti]([OH])([OH])[Cl]", "free_energy_at_25_C_kJ_per_mol": {"ωB97M-V": -110.3, "PBE0-D3(BJ)": -110.8, "r²SCAN-D4": -114.1, "LC-ωPBE-D3(BJ)": -106.7, "CCSD(T)": -109.5, "ωB97M-V in C-PCM": -112.0}, "energy_without_thermal_terms_by_ωB97M-V_kJ_per_mol": -101.8}, "starts_in_the_search": 11177, "doubts": ["Some of these results are doubtful; see the notes after them."], "series": ["M(OH)₃–NHM(OH)₃, in which what changes is the element M", "Ti(OH)₂–NHTi(OH)₃, with OH or OOH on the centre, in which what changes is the number of OOH groups on the centre", "Ti(OH)₃–NHTi(OH)₃ with each etchant"], "structures_ang": {"the separate cluster": ["O -1.784 1.946 2.010", "Ti -0.697 1.406 0.672", "O -1.638 1.159 -0.832", "O 0.791 2.394 0.496", "N 0.000 -0.473 1.007", "Ti 0.756 -1.476 -0.692", "O 0.204 -3.247 -0.620", "O 2.405 -1.331 -0.642", "O 0.018 -0.562 -2.168", "H -1.512 2.512 2.752", "H -1.165 0.615 -1.519", "H 1.281 2.616 -0.314", "H 0.718 -0.446 1.741", "H 0.811 -3.989 -0.480", "H -0.771 -1.042 1.382", "H 0.583 -0.082 -2.792"], "the reactants' complex": ["O -2.426 1.115 -0.637", "Ti -0.868 1.900 -0.203", "O -0.044 1.797 -1.878", "O -1.421 3.542 0.352", "N -0.494 0.500 1.280", "Ti 0.826 -1.177 0.995", "O -0.975 -2.320 0.651", "O 1.181 2.376 0.413", "O 1.054 -1.700 2.534", "Cl -2.569 -1.726 -1.871", "O 0.510 -0.945 -1.522", "O 1.814 -2.843 0.021", "O 2.275 0.011 0.652", "H -2.560 0.217 -1.036", "H -0.634 1.698 -2.643", "H -0.820 4.294 0.485", "H -1.392 0.126 1.600", "H -1.563 -2.444 1.413", "H 1.648 2.955 -0.211", "H -0.100 0.998 2.086", "H 1.724 1.530 0.478", "H 1.660 -2.849 -0.940", "H -0.394 -1.229 -1.778", "H 0.524 0.009 -1.750", "H 1.614 -3.739 0.340", "H 2.988 0.052 1.308", "H -1.560 -2.149 -0.138"], "saddle 1": ["O -1.070 -3.257 -1.550", "Ti 0.161 -2.766 -0.308", "O 1.563 -2.375 -1.455", "O 0.092 -4.217 0.783", "N -0.905 -1.056 0.165", "Ti -0.163 0.835 -0.527", "O -1.817 1.455 -1.034", "O 0.511 0.154 -2.043", "O 1.260 0.659 0.716", "Cl -1.317 1.824 2.040", "O 0.521 2.857 -0.815", "O 1.504 -1.909 1.197", "O -1.178 4.478 0.412", "H -1.383 -2.771 -2.330", "H 2.467 -2.326 -1.102", "H 0.764 -4.455 1.442", "H -1.861 -1.150 -0.186", "H -2.416 1.889 -0.405", "H 1.069 -0.660 -2.035", "H 1.155 1.134 1.557", "H -0.983 -0.953 1.182", "H 1.416 3.031 -0.482", "H -0.071 3.566 -0.424", "H 1.529 -0.908 1.096", "H 1.261 -2.086 2.120", "H -0.778 5.223 0.887", "H -1.329 3.783 1.097"], "intermediate 1": ["O 0.240 -2.755 0.033", "Ti -0.525 1.024 0.342", "O -1.518 2.392 -0.408", "O -1.961 0.115 1.090", "N -0.283 -0.258 -1.275", "Ti 1.530 -1.415 -1.089", "O 2.559 0.160 -1.422", "O 1.589 -2.234 -2.516", "O -0.289 2.454 2.021", "Cl 3.196 -2.452 0.332", "O 0.877 0.140 1.214", "O 1.156 2.136 -0.538", "O -2.352 -2.457 0.357", "H 0.602 -3.047 0.884", "H -1.251 3.299 -0.618", "H -2.840 0.524 1.031", "H -0.223 0.273 -2.149", "H 1.810 1.471 -0.924", "H 2.972 0.268 -2.292", "H -1.034 3.055 2.188", "H -1.102 -0.865 -1.379", "H -0.043 2.077 2.881", "H 1.698 0.530 1.546", "H -0.754 -2.676 0.150", "H 0.935 2.754 -1.251", "H -2.293 -1.528 0.699", "H -2.695 -2.985 1.095"], "held point 1": ["O 0.096 -1.984 1.107", "Ti -0.540 1.751 0.562", "O -1.468 3.314 0.825", "O -2.434 0.785 0.029", "N -0.086 1.349 -1.232", "Ti -0.261 -2.322 -0.933", "O 2.812 0.094 0.658", "O -0.246 -3.962 -0.943", "O -2.023 -1.722 -0.618", "Cl -0.228 -1.762 -3.256", "O -0.570 0.373 1.888", "O 1.195 2.270 1.021", "O 1.753 -1.656 -0.979", "H 0.974 -2.196 1.460", "H -1.912 3.810 0.120", "H -2.337 -0.184 -0.228", "H 0.856 1.451 -1.607", "H 2.958 -0.283 1.539", "H 2.262 0.905 0.811", "H -2.730 -2.346 -0.399", "H -0.688 0.865 -1.896", "H 2.121 -1.443 -1.851", "H -2.936 1.209 -0.685", "H -0.147 -1.051 1.442", "H 1.550 3.141 0.782", "H 2.124 -0.978 -0.328", "H -0.093 0.572 2.710"], "the products' complex": ["O -1.443 -0.980 0.797", "Ti -1.772 -0.565 -1.226", "O -2.374 -2.037 -1.663", "O 0.361 -1.000 -1.505", "N -1.468 0.211 -3.262", "Ti 2.079 0.162 1.570", "O 0.304 0.133 2.290", "O 2.575 -0.684 3.511", "O 2.042 -1.130 0.515", "Cl 4.415 0.765 1.712", "O 1.705 1.725 0.535", "O -0.685 1.552 -0.635", "O -3.280 0.524 -0.991", "H -1.429 -1.915 1.054", "H -1.272 2.099 -0.094", "H 0.986 -1.063 -0.720", "H -1.063 1.150 -3.231", "H 0.537 -1.781 -2.051", "H 3.409 -0.465 3.957", "H -0.837 -0.369 -3.821", "H -2.348 0.280 -3.779", "H -0.766 -0.496 1.394", "H 2.374 2.027 -0.098", "H 1.883 -0.731 4.191", "H 0.212 1.611 -0.201", "H -4.162 0.157 -1.158", "H 0.015 0.821 2.909"]}, "notes_on_the_results": {"doubts": ["The highest point of the climb is held point 1, and no saddle, so the barrier is only a rough one."]}, "run_times": ["search by a learned potential (OrbMol-v2) plus a model of solvation (27 atoms): 671 s on 32 vCPUs (AMD EPYC).", "convergence of saddles, with the descents to their ends, by B3LYP-D4 in C-PCM water, in PySCF, 3 runs (27 atoms): 918 to 1,171 s each on 16 vCPUs (AMD EPYC, Intel Xeon).", "relaxation of the lowest candidates by B3LYP-D4 in C-PCM water, in PySCF, 8 runs (27 atoms): 299 to 1,530 s each on 16 vCPUs (AMD EPYC, Intel Xeon).", "search by a learned potential (OrbMol-v2) plus a model of solvation, 10 runs (10 to 27 atoms): 38 to 1,229 s each on 16 vCPUs (AMD EPYC, Intel Xeon).", "vibrations by B3LYP-D4 in C-PCM water, in PySCF, 7 runs (27 atoms): 865 to 1,470 s each on 32 vCPUs (AMD EPYC, Intel Xeon).", "def2-TZVPD single points in PySCF, in four functionals in SMD water, and in ωB97M-V also in C-PCM and a vacuum, 11 runs (27 atoms): 775 to 1,785 s each on 8 vCPUs (AMD EPYC, Intel Xeon).", "relaxation of the lowest candidates by B3LYP-D4 in C-PCM water, in PySCF, 2 runs (16 atoms): 279 to 288 s each on 8 vCPUs (AMD EPYC).", "vibrations by B3LYP-D4 in C-PCM water, in PySCF, 2 runs (16 atoms): 328 to 346 s each on 16 vCPUs (AMD EPYC).", "def2-TZVPD single points in PySCF, in four functionals in SMD water, and in ωB97M-V also in C-PCM and a vacuum, 6 runs (2 to 16 atoms): 9 to 604 s each on 4 vCPUs (AMD EPYC).", "relaxation of the lowest candidates by B3LYP-D4 in C-PCM water, in PySCF, 4 runs (2 to 11 atoms): 16 to 324 s each on 4 vCPUs (AMD EPYC).", "vibrations by B3LYP-D4 in C-PCM water, in PySCF, 4 runs (2 to 11 atoms): 7 to 170 s each on 4 vCPUs (AMD EPYC, Intel Xeon).", "search by a learned potential (OrbMol-v2) plus a model of solvation, 3 runs (2 to 10 atoms): 9 to 238 s each on 4 vCPUs (AMD EPYC)."]}